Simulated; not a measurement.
{"formula": "Ca2Co3Ge5", "space_group": "C2/c", "property": "Bader charges", "method": {"name": "r²SCAN, with Bader's analysis of the density", "program": "our DFT code", "known_error": "In our tests on over 100 crystals, our DFT code's and VASP's mean charges of an element differed by 0.01 e in the median, and by about 0.3 e at most, in perchlorates, where our DFT code's match a calculation with all the electrons."}, "notes": ["Sites are numbered by element in the order of the structure's list, and are given only where an element's atoms differ by 0.05 e or more.", "A Bader charge is not an oxidation state: in a salt it's usually smaller, and in an alloy it also counts how the atoms share the space.", "Our own script averages the atoms' charges, and gives any maximum of the density on a bond between two like atoms of a non-metal or metalloid to those atoms.", "Electrons between the atoms, as in an electride, count as an atom's unless the density has a maximum there.", "The remaining notes are on the crystal's structure and ground state.", "r²SCAN puts the magnetic metals Cr, Fe and Co too low in energy beside many of their compounds, so one that has been made can seem unstable, most of all where that element is among its competing phases.", "r²SCAN can give a metal moments that are too large, or that the real one lacks, and can choose the wrong order."], "caution": "The crystal's structure or ground state is in some doubt; see the notes after the results.", "structure": {"cell": {"a": 10.962, "b": 12.039, "c": 5.676, "beta": 119.28}, "sites": [["Ca", "8f", 0.2341, 0.1397, 0.2389], ["Co", "4e", 0, 0.5075, 0.25], ["Co", "8f", 0.0935, 0.1389, 0.6155], ["Ge", "4e", 0, 0.0065, 0.25], ["Ge", "4e", 0, 0.2714, 0.25], ["Ge", "4e", 0, 0.7169, 0.25], ["Ge", "8f", 0.169, 0.409, 0.1734]], "relaxed_in": "r²SCAN", "starting_structure": "a calculated one from the Alexandria database"}, "values": {"mean_charges_e": {"Ca": 1.36, "Co": -0.32, "Ge": -0.35}, "charges_of_unlike_sites_e": {"Co1": -0.12, "Co2": -0.42, "Ge1": -0.21, "Ge2": -0.38, "Ge3": -0.33, "Ge4": -0.42}, "mean_basin_volumes_Å3": {"Ca": 12.7, "Co": 14.5, "Ge": 18.9}}, "ground_state": {"method": "r²SCAN", "program": "our DFT code", "energy_above_hull_meV_per_atom": 30, "magnetic_order": "antiferromagnetic", "kind_of_order_is_decided_in_this_method": false}, "notes_on_the_results": {"notes": ["The remaining notes are on the crystal's structure and ground state.", "The magnetic order is undecided, since the lowest states are too close to rank with confidence."]}, "run_times": {"this_property": ["Our DFT code, r²SCAN single point with Bader charges (40 atoms, 144 k-points, spin-polarised): 48 min on 16 vCPUs (Intel Xeon)."]}}